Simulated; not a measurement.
{"formula": "BiTaO4", "space_group": "Cm", "property": "band gap under pressure", "method": {"name": "r²SCAN, from cells of slightly less and more volume with the shape and atoms relaxed, at 0 K", "program": "dft", "known_error": "In our tests of r²SCAN on nine mostly stiff crystals without moments, the gap's dE/d ln V was on average 1.0 eV from the measured one and its dE/dP 7 meV per GPa, though a soft crystal's error per GPa can be many times that."}, "notes": ["The slopes leave out spin–orbit coupling, which can change them.", "The remaining notes are on the crystal's structure and ground state.", "With spin–orbit coupling a gap in r²SCAN is usually too narrow, so it needn't be nearer the real one than the gap without."], "caution": "Some of these results are doubtful; see the notes after them.", "structure": {"cell": {"a": 11.804, "b": 3.92, "c": 3.974, "beta": 94.68}, "sites": [["Bi", "2a", 0, 0, 0], ["Ta", "2a", 0.2856, 0, 0.6418], ["O", "2a", 0.1245, 0, 0.6462], ["O", "2a", 0.2853, 0, 0.1779], ["O", "2a", 0.4601, 0, 0.7612], ["O", "2a", 0.8194, 0, 0.6981]], "relaxed_in": "r²SCAN", "starting_structure": "a calculated one from the Alexandria database"}, "values": {"gap_slope_with_pressure_meV_per_GPa": -39.0, "gap_slope_with_log_volume_eV": 3.75, "least_direct_gap_slope_with_log_volume_eV": null, "hydrostatic_bulk_modulus_GPa": 96.1}, "ground_state": {"method": "r²SCAN", "program": "dft", "energy_above_hull_meV_per_atom": 87, "band_gap_eV": 3.33, "band_gap_with_spin_orbit_eV": 3.06, "magnetic_order": "none"}, "notes_on_the_results": {"notes": ["With 2% less and more volume (steps of 0.02 in ln V), and the shape and atoms relaxed, the pressure changes by +2.03 and −1.81 GPa, which is a bulk modulus of 96.1 GPa. Each 1% of volume changes a by 0.58%, b by 0.13% and c by 0.28%, and the angles too.", "The r²SCAN gap changes by −75 meV when squeezed and by +75 meV when stretched, so dE/d ln V is 3.75 eV and dE/dP is −39.0 meV per GPa.", "The least direct gap changes by −98 meV when squeezed and by +69 meV when stretched. Those make no single slope. The squeezed side alone gives a dE/d ln V of 4.90 eV and the stretched side 3.44, and neither counts as a result.", "The remaining notes are on the crystal's structure and ground state.", "The crystal lies 87 meV per atom above another structure of this formula, a measured one (COD 1532721) in space group Pnna.", "Without spin–orbit coupling, a wide gap in r²SCAN of an oxide of Bi is typically within about 10% of the measured edge of absorption."]}, "run_times": {"this_property": ["r²SCAN relaxation in a fixed cell, 9 runs (6 atoms, 420 k-points): from 8 s (1 step) to 18 s (6 steps) on 16 vCPUs (AMD EPYC), summing to 1.8 min.", "r²SCAN single point with band energies, 3 runs (6 atoms, 100 k-points): from 8 s (bands at 76 k-points) to 8 s (bands at 87 k-points) on 4 vCPUs (AMD EPYC), summing to 24 s.", "Together these used 31 vCPU-minutes."]}}